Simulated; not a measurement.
{"fragment": "cyclo[C(CH2CH3)(O)CHCHCHCHCH]", "formula": "C8H10O", "face": "Mo(110)", "about": "Part of a network of reactions for the thermal atomic layer deposition of Mo on itself. The slab was cut from the crystal at rev-vdW-DF2's lattice (a = 3.149 Å), and is 6.7 Å thick, with its lowest 50% of atoms held. In rev-vdW-DF2's tests of this slab with Cl, CO and an adatom, a finer k-mesh than the energies' moved an energy of adsorption by up to 0.03 eV (1.5%), a wider cell (where the site was the same) by 0.02 eV (0.8%), and more held layers by 0.02 eV (0.9%), where the percentages are of those energies' mean size. ", "method": "Plane-wave PAW DFT. rev-vdW-DF2 made the structures and vibrations, from starts that learned potentials proposed, and r²SCAN+rVV10, optB88-vdW and RPBE are single points on those structures. optB88-vdW is close kin to rev-vdW-DF2, so their agreement shows little, and RPBE has no dispersion, so it binds large fragments too weakly. A star marks what is adsorbed. Each fragment is alone in its cell on a clean face, where a film that grows is crowded and rough. Energies are electronic, with no zero-point energy unless they say so. The slab is Mo64, with its lowest 32 atoms held, in a cell of 1.12 nm² by 25 Å, with a dipole correction. Its k-mesh is 2×2 shifted for structures and 3×3 for energies, which are extrapolated from a Gaussian smearing of 0.2 eV. Each energy had a search for lower electronic states. rev-vdW-DF2's also tested for a magnet, and the other methods have spin only where it found one. Free molecules and solids were relaxed in rev-vdW-DF2 too, in cells and meshes of their own, and each method has one cutoff for them and the slab. Atoms count as bonded within 1.22 times the sum of their covalent radii plus 0.1 Å, and hollows of different stacking aren't told apart. Wavenumbers are with the slab held still, so by the reduced mass the stretch of a bond to one of its atoms is too low, by up to about half where that atom is much the lighter.", "search": "The learned potential PET-MAD relaxed 112 starts, which were made by docking it at random sites. It then tried 96 changes to the lowest. Another learned potential relaxed 144 more starts. DFT relaxed 5 of the proposed structures.", "known_errors": ["Against 9 binding energies of H, O and small molecules on Ru, Rh and Ir, derived from measurements, the mean absolute error was 0.33 eV (29% of the mean size) in rev-vdW-DF2, 0.49 (43%) in r²SCAN+rVV10, 0.33 (29%) in optB88-vdW and 0.29 (25%) in RPBE. In rev-vdW-DF2, all of them were too strong. RPBE's error is mostly that of NH₃ and two alkanes, which it binds too weakly or not at all. In rev-vdW-DF2, 7 differences between them of over 0.2 eV (0.61 on average) were 25% off, and 100% had the right sign. So rev-vdW-DF2 missed our pass mark (0.2 eV and 25%, with differences under 50% off and 85% right in sign). Trends between faces are barely tested. No measured case had a halogen, a precursor or a large ligand, or was on Mo or a compound.", "A random 75 early fragments were searched again, about three times as hard and from another seed. In rev-vdW-DF2 that found a state over 0.1 eV lower (3% of a mean formation energy) in 6 of them, by at most 0.8 eV. The larger ones among them had had about 50 to 65 starts on PET-MAD, where later ones have 112."], "first_starts_that_became_something_else_on_PET-MAD": {"CH3CH2C(O)CHCHCHCHCH*": 22, "[CH3][CH2][C]12[CH][CH][CH][CH][CH]1[O]2*": 4, "PhEt* + O*": 4, "[CH3][CH2][C]12[CH][CH][C][CH][CH]1[O]2* + H*": 3, "others": 7}, "formation_energy_eV": {"reaction": "8 CH4(g) + H2O(g) → cyclo[C(CH2CH3)(O)CHCHCHCHCH]* + 12 H2(g)", "rev-vdW-DF2": 4.84, "r²SCAN+rVV10": 5.6, "optB88-vdW": 4.88, "RPBE": 8.12, "range": "3.28 eV, 56% of their mean size (0.76 eV without RPBE)", "signs": "agree"}, "in_rev-vdW-DF2": {"bonded": "O to 2 Mo; C to 2 Mo (×3); C to 1 Mo (×2)", "bonds_to_the_slab_Å": {"O9–Mo(s)": [2.11, 2.11], "C10–Mo(s)": [2.38, 2.49], "C12–Mo(s)": [2.21], "C14–Mo(s)": [2.34, 2.69], "C16–Mo(s)": [2.42, 2.44], "C18–Mo(s)": [2.2]}, "own_bonds_Å": {"C1–C5": 1.53, "C5–C8": 1.53, "C8–O9": 1.5, "C8–C10": 1.53, "C10–C12": 1.45, "C12–C14": 1.44, "C14–C16": 1.48, "C8–C18": 1.51, "C16–C18": 1.47}, "bader_charge_e": -1.62, "bader_charges_e": {"C1": 0.03, "C5": 0.06, "C8": 0.41, "O9": -1.04, "C10": -0.28, "C12": -0.17, "C14": -0.25, "C16": -0.27, "C18": -0.22}, "work_function_eV": {"clean": 4.84, "with_it": 4.04}, "d_band_centre_of_the_bonded_atoms_when_clean_eV": -0.21, "largest_move_of_a_slab_atom_Å": 0.14, "wavenumbers_cm-1": "63 98 109 131 155 207 240 274 292 338 365 416 452 473 516 540 551 590 662 708 729 756 771 803 827 863 874 923 939 978 1020 1041 1074 1084 1095 1185 1236 1258 1280 1293 1307 1328 1355 1363 1431 1447 1454 2859 2882 2925 2938 2948 2960 3011 3017 3023 3051", "poses_and_their_eV_above_it_on_the_structures_mesh": [["O to 2 Mo; C to 2 Mo (×3); C to 1 Mo (×2)", 0.0], ["O to 2 Mo; C to 2 Mo (×2); C to 1 Mo (×3)", 0.01], ["C to 1 Mo (×2); O to 3 Mo; C to 2 Mo (×4)", 0.08], ["O to 3 Mo; C to 2 Mo (×2); C to 1 Mo (×3)", 0.09], ["C to 1 Mo (×3); O to 3 Mo; C to 2 Mo (×2); C to 3 Mo", 0.13]], "structure_Å": "C1 0.00 0.00 5.02; H2 -0.50 -0.97 4.93; H3 1.08 -0.17 4.92; H4 -0.18 0.38 6.04; C5 -0.51 0.99 3.98; H6 -1.59 1.18 4.13; H7 0.00 1.96 4.09; C8 -0.33 0.52 2.54; O9 -0.83 1.65 1.69; C10 1.14 0.41 2.13; H11 1.72 1.28 2.47; C12 1.87 -0.84 2.28; H13 2.86 -0.88 2.72; C14 1.13 -2.05 2.02; H15 1.59 -3.01 2.36; C16 -0.35 -2.00 1.97; H17 -0.85 -2.92 2.34; C18 -1.08 -0.75 2.23; H19 -2.02 -0.87 2.79; Mo(s) -2.22 1.76 0.11; Mo(s) 0.56 1.74 0.10; Mo(s) 1.51 -0.78 0.10; Mo(s) 2.35 -3.40 0.03; Mo(s) -0.41 -3.43 -0.01; Mo(s) -1.37 -0.95 0.05"}, "run_times": ["a search for a fragment's poses with the learned potential PET-MAD (83 atoms): 563 s on 16 vCPUs (AMD EPYC).", "relaxations with a learned potential, and not DFT (83 atoms): 27 s on one shared H100.", "rev-vdW-DF2 relaxation of a slab, 6 runs (64 to 83 atoms): 29 to 213 s each on 16 vCPUs (AMD EPYC).", "rev-vdW-DF2 single point on a slab, with a search for lower electronic states, 4 runs (64 to 83 atoms): 20 to 439 s each on 16 vCPUs (AMD EPYC).", "r²SCAN+rVV10 single point on a slab, with a search for lower electronic states, 2 runs (64 to 83 atoms): 164 to 166 s each on 16 vCPUs (AMD EPYC).", "optB88-vdW single point on a slab, with a search for lower electronic states, 2 runs (64 to 83 atoms): 41 to 72 s each on 16 vCPUs (AMD EPYC).", "RPBE single point on a slab, with a search for lower electronic states, 2 runs (64 to 83 atoms): 45 to 51 s each on 16 vCPUs (AMD EPYC).", "rev-vdW-DF2 force constants of an adsorbate by finite differences in the DFT code, 4 runs (83 atoms): 499 to 607 s each on 16 vCPUs (AMD EPYC)."]}